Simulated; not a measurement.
{"formula": "Cd4Te3Se", "space_group": "Pmm2", "property": "point defect", "of": {"defect": "Te on Se's site"}, "method": {"name": "r²SCAN+rVV10 supercell at one k-point, searched from several starting structures in PBEsol, corrected for its size, and set against HSE06's band edges", "program": "VASP 6.6.1, with our DFT code for the band edges and the permittivity, and pydefect 0.10.1 for the correction", "known_error": "This sort of defect wasn't checked systematically, but donors' levels deeper than 0.1 eV were 0.4 eV from measured ones on average, and anion vacancies' 0.6 eV; formation energies were 0.5 eV off for Schottky and Frenkel pairs, nearly all in halides, and a like calculation of neutral oxygen vacancies was 0.8 eV off."}, "notes": ["Charges from +2 to −2 were calculated, in a supercell of 48 atoms whose images lie 11.1 Å apart. There, at one mean-value k-point, away from Γ, VASP relaxed 17 defect structures with PBEsol, and then, with r²SCAN+rVV10, the best at each charge that the defect held. A relaxation stops, often at its first step in the second functional, once it is predicted to gain under 4 meV more in the first or 8 meV in the second, and that gain is counted. One that runs out of steps may have up to 50 meV left. The size correction (after Kumagai and Oba) uses a static permittivity of 10.4 to 10.5 by axis.", "An electron that might trap itself beside it wasn't sought. Only the nearest neighbours are listed, so longer bonds may be left out.", "The remaining notes are on the crystal's structure and ground state.", "Without spin–orbit coupling, a narrow gap in r²SCAN+rVV10 of a compound of Sb, Te, Hg or Tl can be too wide as well as too narrow.", "With spin–orbit coupling a gap in r²SCAN+rVV10 is usually too narrow, so it needn't be nearer the real one than the gap without."], "caution": "Some of these results are doubtful; see the notes after them.", "values": {"host_band_gap_eV": 1.39, "stable_charges": [0], "transition_levels": [], "formation_energy_with_fermi_level_at_valence_band_top_eV": {"0": -0.06}, "formation_energy_with_fermi_level_in_mid_gap_eV": -0.06, "growth_for_these_energies": {"favours_the_defect": "most", "chemical_potentials_from_elements_at_0_K_eV": {"Te": 0.0, "Se": -0.42}, "in_equilibrium_with": ["the phases into which the crystal would decompose, in its place", "solid CdSe from the Materials Project", "solid CdTe from the Materials Project"]}}, "structure": {"cell": {"a": 4.538, "b": 9.084, "c": 6.394}, "sites": [["Cd", "1a", 0, 0, 0], ["Cd", "1b", 0, 0.5, 0.0353], ["Cd", "2h", 0.5, 0.2618, 0.5], ["Te", "1c", 0.5, 0, 0.2603], ["Te", "2g", 0, 0.2581, 0.7595], ["Se", "1d", 0.5, 0.5, 0.2581]], "relaxed_in": "r²SCAN+rVV10", "starting_structure": "a calculated one from the Materials Project"}, "ground_state": {"method": "r²SCAN+rVV10", "program": "our DFT code", "energy_above_hull_meV_per_atom": 8, "magnetic_order": "none"}, "notes_on_the_results": {"notes": ["Aligned by the mean electrostatic potential, HSE06's valence-band top lies 0.22 eV below r²SCAN+rVV10's, and its conduction-band bottom 0.20 eV above r²SCAN+rVV10's, whose gap is 0.97 eV with the supercell's settings. These values leave out spin–orbit coupling, which narrows the ground state's gap by 0.21 eV. Unless it is said below, a deep level stays put while those edges move, so its depth changes by that edge's shift.", "The defect is neutral at every Fermi level, with no level in the gap.", "At a charge of 0, it has 4 Cd at 2.81 Å, where Se had 4 Cd at 2.67 Å.", "These energies put the crystal 8 meV per atom above its competing phases of other formulas, which is within the functional's error, so it is taken as level with them, which narrows the chemical potentials' range or fixes them.", "With the Fermi level at the valence-band top, the formation energy is 1.33 eV at a charge of +2. By these runs that charge is never stable, and in a larger cell the defect may not keep it.", "When neutral it costs about nothing, so it mixes freely with the host."]}, "run_times": {"this_property": ["Our DFT code, r²SCAN single point, 2 runs (8 atoms): 12 s (36 k-points) and 19 s (140 k-points) on 4 vCPUs.", "Our DFT code, r²SCAN single point with band energies, 3 runs (8 atoms): from 8 s (36 k-points, bands at 4 k-points) to 22 s (36 k-points, bands at 78 k-points) on 4 vCPUs, summing to 50 s.", "Our DFT code, HSE06 single point with band energies (8 atoms, 72 k-points, bands at 1 k-point): 98 s on 16 vCPUs (AMD EPYC).", "Our DFT code, r²SCAN DFPT Γ-point phonons, permittivity and Born charges with their ground state (8 atoms, 96 k-points, 350-point k-mesh for the density and further k-points of its own for the field's response): 18 min on 4 vCPUs (Intel Xeon 6975P-C).", "pydefect, finite-size charge corrections, 15 runs: 2 to 3 s each on 4 vCPUs (AMD EPYC), summing to 36 s.", "Its runs, timed or not, include those on the perfect crystal, and any on an element, but not those behind its hull of competing phases."]}}